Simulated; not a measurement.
{"material": "amorphous SiO₂/largely crystalline HfO₂ with an oxide layer of 75% Sn and 25% Nd", "family": "dipole layers between amorphous silica and largely crystalline hafnia", "design": {"dopant": "Sn", "codopant": "Nd", "share": 25}, "added_cations_1e14_per_cm2": {"Nd": 1.81, "Sn": 5.44}, "method": "Learned potentials made this structure. NEP89 quenched the two films, and PET-MAD relaxed them, and then, with every mass set to 25 u, melted the middle of the stack at 5000 K, held it at 3200 K for 4.5 ps, cooled it to 1400 K in 9 ps and then to 100 K, and relaxed it. r²SCAN in our DFT code at 500 eV (PAW, Γ point, dipole correction) then relaxed it for up to 12 steps, towards 0.12 eV/Å. Atoms tagged 0 stayed where the potentials put them, and those tagged 2 moved as one body. The undoped stacks' and crystalline oxides' values were calculated beforehand in our DFT code, with the same PAW files. A threshold shift is the vacuum step of a blank, which is the same stack with a layer of HfO₂, less this stack's. The learned potential is poor for open 4f shells, so it melted La in place of Nd, and only the DFT relaxation tells the two apart. There Nd is trivalent, with its 4f electrons held in the core, so their levels are left out of the gap.", "check_against_measurements": "This method missed its check: for six elements, differences between mean shifts were 0.32 V off, where 0.25 was allowed and predicting no change gives 0.44. That supports a large change's direction, and not its size. The other quantities are unchecked. No measured shift was compared for Nd. No measured shift was compared for Sn.", "limits": "There is no silicon channel, gate metal or fixed charge, and the layer was put at the interface by hand. The potentials have no explicit long-range electrostatics. PET-MAD's energies favour large dipoles more than r²SCAN's do, so it probably exaggerates differences between layers. The slab's free faces can set its gap. The melt's height is fixed by an assumed volume for each oxide, which the added thickness mostly repeats.", "note": "This is one small glass. Its step scatters from glass to glass by 0.6 to 1.2 V, depending on the layer, so only the mean of many is a prediction. A state's shares are as our DFT code divides it among the atoms, and another division would give other shares.", "caution": "Some of these results are doubtful; see the notes after them.", "zero_of_the_shifts": "The blank only adds HfO₂ to HfO₂, which should shift nothing, yet its vacuum step lies 0.26 ± 0.05 V from that of the stack with no layer, for an unknown cause. So the zero of these shifts is unsure by about that much, and those from the blank were mostly more negative than the measured ones. This layer's mean shift is negative from the blank and positive from the stack with no layer, so the calculation doesn't show which way it moves a threshold.", "threshold_shift_of_all_cells_V": {"mean": -0.174, "standard_error": 0.07, "cells": 122, "mean_from_the_stack_with_no_layer": 0.072}, "r2SCAN": {"vacuum_step_hafnia_less_silica_eV": -0.932, "slab_gap_eV": 1.393, "highest_filled_state_shares": {"O": 0.96, "Si": 0.0, "Hf": 0.04, "Sn": 0.0, "Nd": 0.0}, "lowest_empty_state_shares": {"O": 0.54, "Si": 0.01, "Hf": 0.02, "Sn": 0.42, "Nd": 0.01}, "threshold_shift_V": -0.749, "largest_force_left_eV_per_angstrom": 0.628, "dopants": {"Nd": {"effective_coordination_number": 4.74, "oxygen_bond_angstrom": 2.365, "share_of_its_oxygens_on_Si": 0.55, "share_of_its_oxygens_on_Hf": 0.27}, "Sn": {"effective_coordination_number": 4.94, "oxygen_bond_angstrom": 2.031, "share_of_its_oxygens_on_Si": 0.3, "share_of_its_oxygens_on_Hf": 0.57}}, "Si_O_Si_bridges": 43, "oxygens_on_one_Si": 10, "O_O_bonds": 0}, "structure_from_the_learned_potentials": {"cell_angstrom": [10.5, 10.5, 30.0], "elements": "O O Si O O Si O Si Si O O O Si O O O O O O O O O O Si O O O O O Si Si O Si Si O O O O Si O O O O Si Si O Si Si Si O O Si Si O Si O O O Si O O O Si O Si O O Si O O O Si O O Hf O O O Hf O Hf O O O O O O Hf O O Hf O O O O O Hf O Hf O Hf O Hf O Hf Hf O Hf Hf Hf O Hf O O Hf O O Hf O Hf O Hf O O O O O O O O Hf Hf O Hf O O O O Hf O Hf O O O O O O O O Sn O O O Sn Sn Sn O Nd O O O Sn O Nd O Sn O", "tags": "10111001000001111011110001100110010111100010001010000010110100100001101012122121121112211211112112221122221222212121212211221221111211122221121211111111111111111111111", "positions_angstrom": [[6.792, 7.098, 11.537], [4.267, 9.809, 9.096], [1.381, 0.228, 12.25], [10.174, 3.223, 14.085], [0.254, 1.439, 12.122], [1.011, 0.326, 7.049], [6.202, 9.382, 7.176], [6.74, 0.219, 12.12], [4.406, 6.244, 7.517], [1.91, 1.123, 5.947], [3.037, 5.492, 7.908], [6.726, 3.792, 5.488], [10.164, 8.204, 6.936], [1.065, 6.362, 10.343], [7.299, 0.869, 13.481], [0.793, 9.596, 13.214], [8.58, 3.057, 11.968], [7.624, 4.59, 7.906], [1.79, 10.022, 10.8], [5.126, 10.441, 12.156], [2.752, 0.877, 12.837], [3.532, 1.293, 10.394], [8.337, 10.475, 8.166], [10.288, 6.881, 9.477], [7.386, 8.302, 9.215], [2.012, 4.011, 9.678], [7.708, 9.492, 11.593], [5.408, 3.419, 7.77], [9.9, 5.67, 8.472], [4.09, 1.241, 11.963], [6.463, 6.734, 13.087], [10.489, 1.35, 7.754], [3.357, 1.663, 6.474], [1.625, 4.944, 10.961], [8.288, 2.269, 6.834], [0.461, 4.095, 11.695], [2.82, 5.261, 11.999], [2.108, 3.234, 15.943], [7.797, 8.084, 10.768], [9.252, 4.658, 5.984], [2.946, 2.609, 7.755], [0.332, 9.541, 6.323], [4.787, 2.572, 12.493], [2.288, 4.052, 8.083], [7.985, 3.82, 6.516], [8.599, 2.178, 9.47], [7.682, 2.641, 10.671], [4.647, 9.438, 7.555], [2.85, 10.5, 9.636], [0.233, 6.815, 6.301], [1.908, 10.267, 8.273], [6.268, 4.406, 8.759], [8.918, 1.454, 8.072], [4.84, 5.424, 6.152], [3.634, 3.792, 15.949], [10.433, 8.205, 8.55], [7.062, 6.264, 16.615], [6.671, 3.857, 10.223], [7.622, 9.087, 7.829], [9.229, 7.323, 10.638], [4.16, 0.255, 6.702], [5.475, 5.844, 8.726], [10.185, 2.936, 12.507], [4.175, 7.852, 7.308], [10.364, 5.351, 6.939], [8.543, 8.26, 6.776], [1.026, 4.237, 7.082], [3.383, 5.882, 13.436], [6.854, 7.92, 14.156], [4.233, 2.712, 5.558], [6.79, 1.363, 10.962], [5.255, 3.833, 6.173], [5.012, 6.047, 13.018], [6.649, 0.649, 24.452], [6.63, 2.526, 20.356], [6.652, 4.149, 24.462], [1.398, 0.647, 24.452], [6.611, 5.583, 18.902], [2.694, 9.39, 24.083], [1.085, 8.426, 18.393], [7.632, 6.119, 20.596], [9.42, 2.397, 22.693], [5.532, 0.598, 20.874], [5.147, 2.033, 18.678], [7.048, 0.364, 16.405], [9.091, 7.649, 24.504], [6.698, 5.896, 22.5], [3.949, 4.84, 19.309], [0.278, 3.94, 20.801], [6.694, 9.399, 22.495], [0.604, 4.777, 19.055], [10.41, 1.061, 20.797], [1.427, 5.788, 14.145], [6.088, 7.55, 20.876], [6.698, 2.405, 22.498], [7.867, 4.097, 20.692], [8.122, 4.587, 17.594], [1.446, 5.893, 22.5], [2.696, 2.393, 24.086], [6.65, 7.65, 24.453], [6.911, 9.388, 20.357], [5.098, 3.966, 20.763], [7.946, 9.396, 24.078], [4.166, 9.392, 22.693], [0.032, 0.647, 22.978], [7.947, 2.395, 24.082], [9.154, 8.085, 16.551], [7.946, 5.896, 24.085], [2.695, 5.891, 24.088], [0.031, 7.646, 22.979], [3.84, 7.643, 24.51], [5.877, 7.363, 17.91], [3.844, 4.141, 24.512], [7.595, 2.68, 18.477], [5.28, 7.643, 22.982], [8.822, 7.863, 20.596], [4.169, 5.893, 22.699], [9.448, 1.49, 19.039], [1.398, 7.643, 24.455], [0.035, 4.146, 22.983], [9.897, 3.47, 18.001], [1.116, 10.307, 17.348], [9.091, 0.643, 24.504], [9.418, 9.397, 22.687], [2.415, 3.546, 19.307], [3.839, 0.638, 24.506], [1.449, 2.403, 22.499], [5.392, 9.323, 18.932], [1.316, 5.661, 17.04], [2.865, 0.628, 20.544], [2.498, 7.154, 17.674], [5.285, 4.145, 22.986], [4.317, 7.705, 16.609], [1.61, 2.09, 20.446], [4.722, 2.582, 15.678], [4.171, 2.396, 22.699], [1.444, 9.394, 22.496], [9.094, 4.144, 24.506], [5.28, 0.643, 22.98], [9.36, 5.971, 18.852], [9.487, 8.104, 18.534], [1.402, 4.146, 24.461], [3.181, 10.416, 17.473], [9.419, 5.896, 22.696], [4.096, 4.549, 17.327], [4.232, 6.804, 18.894], [7.47, 5.541, 13.66], [9.664, 7.73, 13.993], [0.989, 1.425, 18.55], [8.355, 6.769, 15.166], [9.632, 10.173, 18.271], [7.485, 8.382, 18.597], [9.351, 5.172, 15.957], [3.923, 9.324, 15.372], [4.186, 0.324, 19.187], [6.222, 1.997, 16.969], [2.122, 6.036, 19.424], [8.738, 10.107, 15.002], [3.785, 4.809, 14.664], [7.88, 0.764, 20.144], [1.883, 8.543, 15.919], [1.135, 7.839, 14.15], [3.074, 7.512, 13.635], [6.395, 3.376, 13.812], [0.146, 0.389, 15.805], [0.636, 4.451, 15.417], [7.19, 3.514, 16.088]]}, "structure_after_r2SCAN": {"cell_angstrom": [10.5, 10.5, 30.0], "elements": "O O Si O O Si O Si Si O O O Si O O O O O O O O O O Si O O O O O Si Si O Si Si O O O O Si O O O O Si Si O Si Si Si O O Si Si O Si O O O Si O O O Si O Si O O Si O O O Si O O Hf O O O Hf O Hf O O O O O O Hf O O Hf O O O O O Hf O Hf O Hf O Hf O Hf Hf O Hf Hf Hf O Hf O O Hf O O Hf O Hf O Hf O O O O O O O O Hf Hf O Hf O O O O Hf O Hf O O O O O O O O Sn O O O Sn Sn Sn O Nd O O O Sn O Nd O Sn O", "tags": "10111001000001111011110001100110010111100010001010000010110100100001101012122121121112211211112112221122221222212121212211221221111211122221121211111111111111111111111", "positions_angstrom": [[6.716, 6.894, 11.413], [4.267, 9.809, 9.096], [1.221, -0.065, 12.097], [10.066, 2.817, 13.833], [0.145, 1.168, 11.82], [1.011, 0.326, 7.049], [6.202, 9.382, 7.176], [6.506, 0.04, 12.005], [4.406, 6.244, 7.517], [1.91, 1.123, 5.947], [3.037, 5.492, 7.908], [6.726, 3.792, 5.488], [10.164, 8.204, 6.936], [0.997, 6.303, 10.39], [6.991, 0.621, 13.438], [0.539, 9.257, 12.943], [8.374, 2.763, 11.951], [7.624, 4.59, 7.906], [1.801, 9.715, 10.727], [4.905, 10.258, 12.032], [2.538, 0.569, 12.844], [3.29, 1.22, 10.42], [8.337, 10.475, 8.166], [10.288, 6.881, 9.477], [7.386, 8.302, 9.215], [1.993, 3.981, 9.668], [7.522, 9.29, 11.679], [5.408, 3.419, 7.77], [9.9, 5.67, 8.472], [3.849, 1.055, 11.965], [6.208, 6.468, 12.889], [10.489, 1.35, 7.754], [3.357, 1.663, 6.474], [1.425, 4.814, 10.934], [8.288, 2.269, 6.834], [0.187, 3.887, 11.462], [2.486, 5.113, 12.108], [1.728, 2.92, 15.488], [7.728, 7.954, 10.745], [9.252, 4.658, 5.984], [2.946, 2.609, 7.755], [0.332, 9.541, 6.323], [4.559, 2.38, 12.455], [2.288, 4.052, 8.083], [7.985, 3.82, 6.516], [8.599, 2.178, 9.47], [7.531, 2.474, 10.592], [4.647, 9.438, 7.555], [2.81, 10.38, 9.621], [0.233, 6.815, 6.301], [1.908, 10.267, 8.273], [6.268, 4.406, 8.759], [8.918, 1.454, 8.072], [4.84, 5.424, 6.152], [3.229, 3.455, 15.645], [10.433, 8.205, 8.55], [6.483, 5.503, 16.379], [6.58, 3.742, 10.203], [7.622, 9.087, 7.829], [9.201, 7.288, 10.64], [4.16, 0.255, 6.702], [5.475, 5.844, 8.726], [10.035, 2.63, 12.261], [4.175, 7.852, 7.308], [10.364, 5.351, 6.939], [8.543, 8.26, 6.776], [1.026, 4.237, 7.082], [3.213, 5.787, 13.41], [6.486, 7.531, 14.116], [4.233, 2.712, 5.558], [6.659, 1.157, 10.827], [5.255, 3.833, 6.173], [4.694, 6.003, 12.751], [5.813, -0.25, 24.157], [5.901, 1.686, 20.083], [5.816, 3.25, 24.167], [0.562, -0.252, 24.158], [6.067, 4.693, 18.667], [1.857, 8.49, 23.789], [0.467, 7.79, 18.251], [7.065, 5.205, 20.425], [8.583, 1.498, 22.398], [4.76, -0.238, 20.566], [4.392, 1.261, 18.363], [5.247, -0.668, 15.752], [8.254, 6.75, 24.21], [5.861, 4.996, 22.206], [3.237, 4.027, 19.145], [-0.503, 3.018, 20.481], [5.858, 8.5, 22.2], [-0.077, 3.951, 18.838], [9.714, 0.172, 20.508], [0.929, 5.659, 14.047], [5.566, 6.651, 20.401], [5.862, 1.506, 22.204], [7.193, 3.149, 20.415], [7.51, 3.766, 17.34], [0.61, 4.994, 22.206], [1.86, 1.494, 23.791], [5.814, 6.751, 24.159], [6.165, 8.63, 20.123], [4.376, 3.098, 20.501], [7.109, 8.496, 23.784], [3.33, 8.492, 22.398], [-0.804, -0.252, 22.684], [7.11, 1.496, 23.788], [8.678, 7.376, 16.444], [7.11, 4.997, 23.791], [1.858, 4.992, 23.793], [-0.805, 6.747, 22.685], [3.003, 6.744, 24.216], [5.325, 6.49, 17.893], [3.008, 3.242, 24.218], [6.832, 1.755, 18.152], [4.444, 6.744, 22.688], [8.352, 6.881, 20.417], [3.332, 4.994, 22.405], [8.728, 0.742, 18.847], [0.561, 6.744, 24.161], [-0.801, 3.247, 22.688], [9.176, 2.679, 17.794], [0.319, 9.604, 17.056], [8.254, -0.256, 24.209], [8.581, 8.498, 22.392], [1.724, 2.746, 19.091], [3.002, -0.261, 24.211], [0.612, 1.504, 22.204], [4.684, 8.506, 18.677], [0.7, 5.063, 16.896], [2.058, -0.336, 20.14], [1.864, 6.446, 17.706], [4.449, 3.246, 22.692], [3.736, 6.985, 16.573], [0.907, 1.225, 20.196], [4.26, 2.244, 15.265], [3.334, 1.497, 22.404], [0.608, 8.495, 22.202], [8.258, 3.245, 24.212], [4.444, -0.256, 22.686], [8.729, 5.167, 18.56], [8.892, 7.335, 18.455], [0.565, 3.247, 24.166], [2.6, 9.848, 17.06], [8.582, 4.997, 22.402], [3.591, 3.899, 17.181], [3.581, 6.0, 18.82], [7.094, 5.183, 13.435], [9.114, 7.438, 13.909], [0.268, 0.714, 18.252], [7.911, 6.17, 15.084], [8.904, 9.459, 17.995], [6.908, 7.683, 18.382], [8.785, 4.444, 15.673], [3.438, 8.64, 15.589], [3.508, -0.46, 18.906], [5.375, 1.239, 16.608], [1.409, 5.267, 19.295], [7.882, 9.378, 14.818], [3.511, 4.743, 14.63], [7.161, -0.064, 19.925], [1.369, 8.172, 15.776], [0.592, 7.598, 14.0], [2.833, 7.4, 13.847], [6.301, 2.96, 13.67], [-0.674, -0.401, 15.504], [0.218, 4.131, 15.137], [6.793, 2.464, 15.828]]}, "notes_on_the_results": {"known_limit": "Where our DFT code holds a lanthanide's 4f shell in the core, it uses pslibrary's PAW files with an added f projector. That projector was set by agreement with VASP, so a repeat in VASP isn't wholly independent. "}, "run_times": ["melt and quench of 2 cells with the learned potential PET-MAD, 64 runs (167 atoms): 2,183 to 5,127 s each on 4 vCPUs (AMD EPYC, Intel Xeon).", "r²SCAN relaxation in our DFT code, 128 runs (167 atoms): 126 to 1,354 s each on 16 vCPUs (AMD EPYC, Intel Xeon).", "HSE06 single point in our DFT code, 3 runs (167 atoms): 932 to 1,155 s each on 16 vCPUs (Intel Xeon)."]}